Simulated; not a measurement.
{"formula": "Ag2In2Te3S", "space_group": "C2", "property": "point defect", "of": {"defect": "interstitial H"}, "method": {"name": "HSE06 supercell at one k-point, with the atoms held where r²SCAN+rVV10 left them after a search in PBEsol, and corrected for its size", "program": "VASP 6.6.1, with our DFT code for the band gap and the permittivities, and pydefect 0.10.1 for the correction", "known_error": "Hydrogen's levels were 0.09 eV from measured ones on average in eight semiconductors."}, "notes": ["Charges from +1 to −1 were calculated, in a supercell of 48 atoms whose images lie 11.8 Å apart. There, at one mean-value k-point, away from Γ, VASP relaxed twelve defect structures with PBEsol, and then, with r²SCAN+rVV10, the best at each charge that the defect held. A relaxation stops, often at its first step in the second functional, once it is predicted to gain under 4 meV more in the first or 8 meV in the second, and that gain is counted. One that runs out of steps may have up to 50 meV left. The size correction (after Kumagai and Oba) uses a static permittivity of 11.6 to 12.4 by axis.", "Only its likeliest places were calculated, so a lower one may have been missed. Only the nearest neighbours are listed, so longer bonds may be left out.", "A shallow level's depth isn't the hybrid's own, since the model takes its mass and permittivity from the study in r²SCAN.", "The remaining notes are on the crystal's structure and ground state.", "r²SCAN+rVV10 puts Cu's and Ag's filled d levels too high, so such a compound's gap is typically 0.6 to 1.1 eV too narrow, and can close.", "With spin–orbit coupling a gap in r²SCAN+rVV10 is usually too narrow, so it needn't be nearer the real one than the gap without."], "structure": {"cell": {"a": 13.753, "b": 6.366, "c": 6.272, "beta": 116.12}, "sites": [["Ag", "4c", 0.1113, 0, 0.8247], ["In", "4c", 0.1216, 0.4691, 0.3816], ["Te", "2a", 0, 0.735, 0], ["Te", "4c", 0.248, 0.2225, 0.2353], ["S", "2b", 0, 0.2532, 0.5]], "relaxed_in": "r²SCAN+rVV10", "starting_structure": "a calculated one, made by putting other elements into a structure from the Materials Project or the Crystallography Open Database and relaxing it with the learned potential PET-OMat"}, "values": {"host_band_gap_eV": 1.06, "stable_charges": [1, 0], "transition_levels": [{"charges": "+1/0", "above_valence_band_eV": 1.05, "below_conduction_band_eV": 0.01, "kind": "shallow donor"}]}, "ground_state": {"method": "r²SCAN+rVV10", "program": "our DFT code", "energy_above_hull_meV_per_atom": 22, "magnetic_order": "none"}, "notes_on_the_results": {"notes": ["VASP then ran HSE06 on two of the defect's structures and on the perfect cell, with the atoms held. Those are the states that were stable in r²SCAN or might become so, and the hybrid hasn't tested any other charge. The valence-band top is the perfect cell's highest level, moved by r²SCAN's step from its k-point to the true top, and the gap of 1.1 eV is HSE06's by our DFT code. These values leave out spin–orbit coupling, which narrows the ground state's gap by 0.11 eV.", "As the Fermi level rises through the gap, the defect's charge goes from +1 to 0. (+1/0) is shallow: no deeper state of its electron was found, and a hydrogen-like model with a calculated band mass of 0.1 free-electron masses binds it by roughly 0.01 eV. No negative state was found to be stable in the gap (though the crossing (+1/−1) lies only 0.05 eV inside the conduction band).", "Counting from the valence-band top, the study from r²SCAN+rVV10's energies, in the same gap, has (+1/−1) at 0.97 eV.", "At a charge of +1, it has 1 S at 1.35 Å, and one Ag atom has moved 1.0 Å away from it."]}, "run_times": {"this_property": ["Our DFT code, r²SCAN single point, 2 runs (8 atoms): 9 s (36 k-points) and 50 s (147 k-points) on 4 vCPUs.", "Our DFT code, r²SCAN single point with band energies, 3 runs (8 atoms): from 18 s (96 k-points, bands at 5 k-points) to 88 s (96 k-points, bands at 141 k-points) on 4 vCPUs, summing to 2.1 min.", "Our DFT code, HSE06 single point with band energies (8 atoms, 60 k-points, bands at 1 k-point): 2.1 min on 16 vCPUs (AMD EPYC).", "Our DFT code, HSE06 single point (8 atoms, 60 k-points): 2.0 min on 16 vCPUs (AMD EPYC).", "Our DFT code, r²SCAN DFPT Γ-point phonons, permittivity and Born charges with their ground state (8 atoms, 147 k-points, further k-points of its own for the field's response): 9.1 min on 4 vCPUs (Intel Xeon 6975P-C).", "pydefect, finite-size charge corrections, 16 runs: 2 to 3 s each on 4 vCPUs (AMD EPYC), summing to 35 s.", "Its runs, timed or not, include those on the perfect crystal, and the semilocal search for the defect's structures."]}}